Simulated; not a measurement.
{"formula": "SrCoPuO6", "space_group": "P-31c", "property": "electric field gradients and quadrupole couplings", "method": {"name": "r²SCAN+U (U = 2.3 eV on Co and 1 eV on Pu)", "program": "dft", "known_error": "In our tests on 74 crystals, none a known magnet or with a U, 83 quadrupole couplings lay typically 10% from the measured ones, but small ones can be far off, and in four salts with nearly degenerate d orbitals Fe's Mössbauer splittings were mostly 1.6 to 3 times too large."}, "notes": ["The gradients are for atoms at rest. Vzz is the tensor's principal value of largest size. A coupling is the size of eQVzz/h, for the isotope's tabulated quadrupole moment Q (Stone, IAEA, INDC(NDS)-0833, 2021).", "Spin–orbit coupling is left out, which can move the gradients at and beside Pu. In our tests it moved some heavy elements' by next to nothing, and Bi's in Bi₂Se₃ by over half.", "The gradients are those of the magnetic state, whose order, uneven filling of the orbitals or slight distortion can give a site a gradient or an asymmetry that the structure's symmetry forbids. Where it makes a site's atoms differ, the largest is given. An NQR line leaves out the hyperfine field of that order, which would split it.", "The remaining notes are on the crystal's structure and ground state.", "With spin–orbit coupling a gap in r²SCAN+U is usually too narrow, so it needn't be nearer the real one than the gap without.", "r²SCAN+U can choose the wrong magnetic order, or give one to a crystal that really has none."], "caution": "Some of these results are doubtful; see the notes after them.", "structure": {"cell": {"a": 5.114, "c": 11.033}, "sites": [["Sr", "2b", 0, 0, 0], ["Co", "2c", "1/3", "2/3", 0.25], ["Pu", "2d", "2/3", "1/3", 0.25], ["O", "12i", 0.0133, 0.3719, 0.1513]], "relaxed_in": "r²SCAN+U (U = 2.3 eV on Co and 1 eV on Pu)", "starting_structure": "a calculated one from the Alexandria database"}, "values": {"sites": {"Sr": {"Vzz_1e21_V_per_m2": -7.45, "asymmetry": 0.0, "isotope": "87Sr", "quadrupole_coupling_size_MHz": 55.0, "highest_NQR_line_MHz": 9.16}, "Co": {"Vzz_1e21_V_per_m2": -1.59, "asymmetry": 0.0, "Vzz_axis": "along c", "isotope": "59Co", "quadrupole_coupling_size_MHz": 16.2, "highest_NQR_line_MHz": 3.47}, "Pu": {"Vzz_1e21_V_per_m2": null}, "O": {"Vzz_1e21_V_per_m2": -6.25, "asymmetry": 0.88, "isotope": "17O", "quadrupole_coupling_size_MHz": 3.87, "highest_NQR_line_MHz": 1.04}}}, "ground_state": {"method": "r²SCAN+U", "program": "dft", "energy_above_hull_meV_per_atom": 102, "magnetic_order": "ferromagnetic", "kind_of_order_is_decided_in_this_method": false}, "notes_on_the_results": {"notes": ["In 10²¹ V/m², Vzz comes out as +22.3 (asymmetry 0.00) at Pu. That isn't given as a value, since the f shell may be partly filled, and this calculation can't be relied on for which of its orbitals are filled.", "By Löwdin's projections, Co's d orbitals hold 7.27 electrons, and dxy + dx²−y² − (dxz + dyz)/2 − dz² is −0.03, with z along the axis of Vzz. These counts move charge from anions to cations, so they compare only between sites with like neighbours, and to about 0.03 electron. A positive imbalance makes Vzz more positive, but uneven p orbitals, which aren't counted, often outweigh it.", "Where the asymmetry is near 1, Vzz's sign and axis say little.", "The remaining notes are on the crystal's structure and ground state.", "The ground state's moments on plutonium are the spins alone, without the orbital moments that spin–orbit coupling brings. The real moments on plutonium, and their order, may be quite different, or they may vanish.", "The magnetic order is undecided, since the lowest states are too close to rank with confidence.", "The electrons with a U may settle in several states, and this is the lowest that a search found in this cell."]}, "run_times": {"this_property": ["r²SCAN+U single point with electric field gradients (18 atoms, 256 k-points, spin-polarised): 16 s on 16 vCPUs (AMD EPYC).", "r²SCAN+U single point (18 atoms, 256 k-points, spin-polarised): 19 s on 16 vCPUs (AMD EPYC).", "Together these used 9.3 vCPU-minutes."]}}